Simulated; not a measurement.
{"formula": "MnFePt2", "space_group": "Cmmm", "property": "magnetocrystalline anisotropy and orbital moments", "method": {"name": "r²SCAN with spin–orbit coupling, in the projected form, by second variation, summed by tetrahedra", "program": "dft", "known_error": "On 20 ferromagnetic metals in our tests, given their measured structures and orders, it had the measured easy direction for 16 and the anisotropy constant within a factor of two for 10, but another order can reverse its sign. r²SCAN has no unique form for spins that can tilt. On 60 random magnets with small cells, in the DFT code but with smearing, older PAW data and coarser k-meshes, the spin–orbit part in its multicollinear form, which we trust less, differed from the projected form's by a median of 21%, and had the other sign for 6. In the projected form, second variation came within 10% of self-consistent runs for 56 of the 58 of those that had both."}, "notes": ["In the calculated order, spins are opposed in all of the Fe–Fe pairs at 2.80 Å and in all of the Mn–Mn pairs at 2.80 Å. The real crystal's pattern can be another.", "With so heavy an element, second variation can be a third off a self-consistent result.", "The anisotropy is for 0 K, and includes the dipolar energy. We haven't tested the orbital moments against measurements.", "The remaining notes are on the crystal's structure and ground state.", "r²SCAN puts the magnetic metals Cr, Fe and Co too low in energy beside many of their compounds, so one that has been made can seem unstable, most of all where that element is among its competing phases.", "r²SCAN can give a metal moments that are too large, or that the real one lacks, and can choose the wrong order."], "caution": "The crystal's structure or ground state is in some doubt; see the notes after the results.", "values": {"anisotropy_constant_MJ_per_m3": 1.76, "anisotropy_energy_meV_per_magnetic_atom": 0.31, "easy_axis": "c", "hard_axis": "b", "direction_is_clear_of_the_k_point_error": true, "orbital_moments_μB": {"spins along c": {"Mn": 0.024, "Fe": 0.038}, "spins along a": {"Mn": 0.028, "Fe": 0.054}}}, "structure": {"cell": {"a": 5.615, "b": 7.268, "c": 2.804}, "sites": [["Mn", "2a", 0, 0, 0], ["Fe", "2b", 0.5, 0, 0], ["Pt", "4f", 0.25, 0.25, 0.5]], "relaxed_in": "r²SCAN", "starting_structure": "a calculated one from the Alexandria database"}, "ground_state": {"method": "r²SCAN", "program": "dft", "energy_above_hull_meV_per_atom": 33, "magnetic_order": "antiferromagnetic"}, "notes_on_the_results": {"notes": ["Spin–orbit coupling is added to the collinear state by second variation. In r²SCAN the spin moments within atomic spheres are Mn ±3.99, Fe ±3.35 μB. The magnetic atoms are taken to be those of Mn and Fe.", "The easiest direction is c. Spins along a cost 0.314 meV per magnetic atom more, and along b, the hardest, 1.732. The barrier between the first two is K = 1.76 MJ/m³, to within about 0.10 from the k-points and how they are summed.", "In meV per magnetic atom, the energy along a less that along c is made of +0.299 from spin–orbit coupling in second variation with smearing, +0.018 from removing the smearing and −0.002 from the dipolar fields between the atoms (without a sample's shape). Half the change in each element's spin–orbit energy is Mn +0.033, Fe −0.191, Pt +0.376. That splits what two elements cause together equally between them, and would add up to the first part if second order were exact.", "Orbital moments are means over a site's atoms, projected on orthogonalised (Löwdin) atomic orbitals, in second variation, and positive where parallel to the atom's spin.", "The dipolar part is summed over the spin density of the run without spin–orbit coupling. It leaves out each atom's field on itself, taking an atom to be all the points that lie nearest to it. With touching spheres as the atoms, it would be −0.003 meV per magnetic atom, in place of −0.002.", "In its projected form, r²SCAN sees the spin density only along the direction that is being tested, so a tilt of the spins away from that direction has no exchange field.", "The finest k-mesh has 10,368 points. The directions' energies are summed on it by tetrahedra, which have no smearing but converge more slowly with the k-mesh. The density, the spin and orbital moments and the elements' shares have a Gaussian smearing of 0.1 eV. The PAW data and the cutoff, of 627 eV, are the defaults of the DFT code.", "The remaining notes are on the crystal's structure and ground state.", "Another structure of this formula, one from the Materials Project in space group P4/mmm, lies 15 meV per atom below the crystal."]}, "run_times": {"this_property": ["r²SCAN single point (8 atoms, 384 k-points, spin-polarised): 74 s on 4 vCPUs (Intel Xeon).", "NumPy and SciPy, dipolar sum over the spin density: 10 s on 4 vCPUs (Intel Xeon).", "r²SCAN single point with force-theorem magnetic anisotropy, continued from the converged state, 2 runs (8 atoms, 384 k-points, spin-polarised): 12 min (3,072-point k-mesh for the non-self-consistent bands) and 29 min (10,368-point k-mesh for the non-self-consistent bands) on 4 vCPUs (Intel Xeon).", "Together these used 2.9 vCPU-hours."]}}